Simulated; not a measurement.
{"property": "core-level binding energies and their shifts (XPS)", "surface": "TiN(111), with a full layer of O in the places of the next N, and H on one O in three", "species": "Hf(NEtMe)4 (tetrakis(ethylmethylamido)hafnium), after a reaction on the surface. It has become C12H35HfN4 (with H3 from the slab, bonded to the surface's O). Within the slab 3 O–H bonds opened.", "structure_from": "r²SCAN+rVV10 in our DFT code relaxed it, after a search with a learned potential. That search was for the whole adsorbate and met this product on the way, so other products may lie lower, and the barrier to it wasn't calculated. In that functional it lies at -3.04 eV from the clean slab and the free adsorbate.", "series": ["Core levels of the products of the adsorption of compounds of Hf on TiN(111), with a full layer of O in the places of the next N, and H on one O in three, changing the ligands", "Core levels of the products of the adsorption of Hf(NEtMe)4 on the metals, nitrides and oxides that meet in selective deposition, changing the surface", "Core levels of the products of the adsorption of Hf(NEtMe)4 on TiN(111), changing how the surface is ended"], "slab": "The slab was cut from the bulk crystal, with 7 atomic layers, of which 4 are Ti. The lowest 3 are held at the bulk's places. A held layer of O covers its back. Its pattern was then repeated in a wider cell. Here its cell has 84 Ti, 67 N, 42 O, 39 H, Hf and 12 C in all, on 1.62 nm², which makes 0.62 of the added species per nm². The full, ordered layer is an idealised ending.", "definition": "A binding energy is the energy that takes one electron out of that atom's core shell, with the other electrons relaxed and the nuclei held, as in the main line of an X-ray photoelectron spectrum (XPS). It counts from the Fermi level. For a shift from a gas, the clean face's work function is added. A shift is this line less the other, so that a positive one is a higher binding energy. Its initial-state part is the change in the depth of the shell's Kohn–Sham level without a hole, and its final-state part is the rest, which is negative where the hole is better screened. Satellites, multiplets and vibrations are left out.", "method": "Plane-wave PAW DFT in VASP 6.6.1, in r²SCAN, RPBE and PBEsol, all on that one structure, with a cutoff of 450 eV, real-space projectors, Gaussian smearing of 0.15 eV, a shifted 3×3 mesh, and the Coulomb kernel cut off across the vacuum. The PAW files are Ti_sv, N_GW, O, H, Hf_sv_GW and C. Each energy is the difference of two self-consistent total energies, with and without the hole (ΔSCF). The hole is spherical and has no spin, and the rest of the core is frozen. The runs have no spin. The electron goes to the Fermi level. Our own classical correction, for a charge and its mirror image with the calculated dipole, takes out the repulsion of the hole's periodic images. Charges are Bader's, from critic2, and count the hole's own. They're only a rough guide to a shift, since a hole makes its atom's basin swell, and the border between two atoms of one element moves easily. So a species' gain of Bader electrons overstates what the hole draws from the slab, most of all where its atom is bonded to the surface. A bond here is a distance within about 0.4 Å of the sum of two covalent radii.", "scale": "The calculation gives only differences, so each functional is made to match one measured line of each element, which no shift depends on: Hf 4f7/2 at 14.2 eV from the Fermi level in hafnium (as given by the X-Ray Data Booklet); N 1s at 405.52 eV in NH3 gas (as given by Jana and Herbert, 2023); C 1s at 290.84 eV in CH4 gas (as given by Wang and Chong, 2025); O 1s at 539.9 eV in H2O gas (as given by Ozaki et al., 2016); Ti 2p3/2 at 453.8 eV from the Fermi level in titanium (as given by the X-Ray Data Booklet).", "known_errors": "Our lab check was on faces of metals, clean and with atoms or small molecules. r²SCAN missed 19 measured shifts of the substrate's own top atoms by 0.07 eV on average, or 20% of their mean size (RPBE by 0.06 eV and PBEsol by 0.06 eV), and by 0.1 at most, and had the right sign in 15 of the 15 of 0.2 eV or more. It missed 34 binding energies by 0.20 eV on average, or 0.05% (RPBE by 0.26 eV and PBEsol by 0.27 eV), and by 0.7 at most. In a change of those from one species or surface to another it missed by 0.29 eV, or 23% of the changes' mean size. That met our own marks. It had no case like this one, with such a species on this sort of substrate, so these values' errors may be larger. A transition metal's own line in a compound is less sure: r²SCAN missed 6 measured shifts of Ti, Cr, Fe and Co between gases by 0.45 eV on average, or 18% (HSE06 by 0.30 eV). The scale of Hf and Ti is set in a metallic crystal, and carries over to other materials less well. On such scales r²SCAN's binding energies of gases were off from measurements by -0.1 to +0.1 eV for Sn, -1.2 to -0.3 eV for Ti, -1.1 to -0.3 eV for Cr, +0.3 to +0.4 eV for Fe and +0.2 to +0.9 eV for Co (at most 0.3%), and no other element was tested. A distance between such a line and another element's has that error too, and shifts between like compounds should be surer. On the molecules by which we chose the PAW files, r²SCAN's shifts differed on average from those of all-electron PySCF, whose whole core relaxes, by 0.04 eV for Hf (2%; 3 molecules; 0.25 eV in the final-state part alone), 0.04 eV for N (1%; 8 molecules; 0.02 eV in the final-state part alone), 0.05 eV for C (1%; 10 molecules; 0.03 eV in the final-state part alone), 0.03 eV for O (2%; 8 molecules; 0.05 eV in the final-state part alone) and 0.09 eV for Ti (3%; 3 molecules; 0.10 eV in the final-state part alone). In tests on Al, Cu or Ru, a line moved by 0.02 eV on average and 0.07 at most with the holes twice as far apart, at the same coverage (6 holes, in PBEsol); by 0.01 eV on average and 0.02 at most with a finer k-mesh (6 holes, in PBEsol); by 0.04 eV on average and 0.14 at most with a cutoff of 600 eV and exact projectors (6 holes, in r²SCAN). At the top of a tall species the holes' distance moved one by 0.11 eV. No thicker slab of a metal was tested. No shift of a surface species from a free molecule was checked against measurements, and such a one also has the error of the face's vacuum level. The lines are for this coverage, and include the field of the species in the other cells. In three PBEsol tests outside metals, a quarter of the coverage moved a line by 0.14 to 0.37 eV, or 14 to 27% of the species' change to the vacuum level. A line also depends on its structure: bonds 0.02 Å shorter moved one molecule's Hf 4f by 0.22 eV.", "substrate": {"about": "Its own lines are of a hole in a supercell of 128 atoms of the bulk crystal, at the slab's calculated lattice. The scales' crystals have lattices of their own, so even a pure metal's line can differ a little from the one that sets its scale.", "binding_energy_eV": {"Ti 2p3/2": {"r²SCAN": 454.73, "RPBE": 454.75, "PBEsol": 454.76}, "N 1s": {"r²SCAN": 397.22, "RPBE": 397.22, "PBEsol": 397.43}}, "clean_face's_work_function_eV": {"r²SCAN": 3.48, "RPBE": 3.35, "PBEsol": 3.56}, "work_function_with_the_species_in_r²SCAN_eV": 2.05}, "lines": [{"line": "Hf 4f7/2", "atom": "Hf1", "which_is": "Hf in C12H35HfN4, bonded to 4 N, and to O of the surface", "atoms_like_it_with_itself": 1, "bond_lengths_ang": {"N": [2.08, 2.2, 2.24, 2.25], "surface O": [2.05]}, "height_over_the_clean_face's_outermost_heavy_atom_ang": 2.3, "binding_energy_eV": {"r²SCAN": 17.13, "RPBE": 16.92, "PBEsol": 16.77}, "shifts": [{"from": "free Hf(NEtMe)4's Hf bonded to 4 N", "eV": {"r²SCAN": 0.47, "RPBE": 0.33, "PBEsol": 0.47}, "initial-state_part_in_r²SCAN_eV": 3.04, "final-state_part_in_r²SCAN_eV": -2.57}], "in_r²SCAN": {"bader_charge_without_and_with_the_hole_e": [2.46, 2.2], "species'_gain_of_bader_electrons_with_the_hole": 1.06, "correction_for_the_hole's_images_already_included_eV": 0.0}}, {"line": "N 1s", "atom": "N2", "which_is": "N in C12H35HfN4, bonded to H, 2 C and Hf", "atoms_like_it_with_itself": 3, "bond_lengths_ang": {"H": [1.1], "C": [1.48, 1.5], "Hf": [2.2]}, "hydrogen_bonds": ["donated to O, 1.41 Å from the H"], "height_over_the_clean_face's_outermost_heavy_atom_ang": 2.3, "doubt": "With a hole in every cell the work function is under 2 eV, so the species probably draws too many electrons. In one such test, putting the holes twice as far apart cut those by 30%, and the line by 0.11 eV.", "binding_energy_eV": {"r²SCAN": 400.88, "RPBE": 400.86, "PBEsol": 400.85}, "shifts": [{"from": "the substrate's own line", "eV": {"r²SCAN": 3.66, "RPBE": 3.64, "PBEsol": 3.42}, "initial-state_part_in_r²SCAN_eV": 1.89, "final-state_part_in_r²SCAN_eV": 1.77}, {"from": "free Hf(NEtMe)4's N bonded to 2 C and Hf", "eV": {"r²SCAN": 1.61, "RPBE": 1.51, "PBEsol": 1.48}, "initial-state_part_in_r²SCAN_eV": 2.83, "final-state_part_in_r²SCAN_eV": -1.22}], "in_r²SCAN": {"bader_charge_without_and_with_the_hole_e": [-1.29, -1.23], "species'_gain_of_bader_electrons_with_the_hole": 0.54, "range_of_the_like_atoms'_initial-state_shifts_from_this_one_eV": [-0.08, 0.04], "correction_for_the_hole's_images_already_included_eV": -0.04}}, {"line": "C 1s", "atom": "C3", "which_is": "C in C12H35HfN4, bonded to 3 H and N", "atoms_like_it_with_itself": 4, "bond_lengths_ang": {"H": [1.09, 1.09, 1.09], "N": [1.49]}, "height_over_the_clean_face's_outermost_heavy_atom_ang": 2.5, "doubt": "With a hole in every cell the work function is under 2 eV, so the species probably draws too many electrons. In one such test, putting the holes twice as far apart cut those by 30%, and the line by 0.11 eV.", "binding_energy_eV": {"r²SCAN": 287.05, "RPBE": 286.94, "PBEsol": 286.87}, "shifts": [{"from": "free Hf(NEtMe)4's C bonded to 3 H and N (the mean of 4 such atoms, at 290.79 eV in r²SCAN, which lie from 290.73 to 290.92)", "eV": {"r²SCAN": -0.26, "RPBE": -0.41, "PBEsol": -0.33}, "initial-state_part_in_r²SCAN_eV": 1.25, "final-state_part_in_r²SCAN_eV": -1.51}], "in_r²SCAN": {"bader_charge_without_and_with_the_hole_e": [0.23, -0.85], "species'_gain_of_bader_electrons_with_the_hole": 0.57, "range_of_the_like_atoms'_initial-state_shifts_from_this_one_eV": [-0.23, 0.46], "correction_for_the_hole's_images_already_included_eV": -0.02}}, {"line": "N 1s", "atom": "N4", "which_is": "N in C12H35HfN4, bonded to 2 C and Hf", "atoms_like_it_with_itself": 1, "bond_lengths_ang": {"C": [1.45, 1.45], "Hf": [2.08]}, "height_over_the_clean_face's_outermost_heavy_atom_ang": 4.3, "doubt": "With a hole in every cell the work function is under 2 eV, so the species probably draws too many electrons. In one such test, putting the holes twice as far apart cut those by 30%, and the line by 0.11 eV. The hole draws much of an electron from the slab, although it lies over 4 Å above the surface. That state may be weak in a spectrum, whose main line would then lie higher.", "binding_energy_eV": {"r²SCAN": 399.58, "RPBE": 399.47, "PBEsol": 399.58}, "shifts": [{"from": "the substrate's own line", "eV": {"r²SCAN": 2.36, "RPBE": 2.25, "PBEsol": 2.15}, "initial-state_part_in_r²SCAN_eV": 0.7, "final-state_part_in_r²SCAN_eV": 1.66}, {"from": "free Hf(NEtMe)4's N bonded to 2 C and Hf", "eV": {"r²SCAN": 0.31, "RPBE": 0.12, "PBEsol": 0.21}, "initial-state_part_in_r²SCAN_eV": 1.64, "final-state_part_in_r²SCAN_eV": -1.33}], "in_r²SCAN": {"bader_charge_without_and_with_the_hole_e": [-1.26, -1.19], "species'_gain_of_bader_electrons_with_the_hole": 0.7, "correction_for_the_hole's_images_already_included_eV": -0.06}}, {"line": "C 1s", "atom": "C5", "which_is": "C in C12H35HfN4, bonded to 2 H, N and C", "atoms_like_it_with_itself": 4, "bond_lengths_ang": {"H": [1.09, 1.1], "N": [1.5], "C": [1.51]}, "height_over_the_clean_face's_outermost_heavy_atom_ang": 2.7, "doubt": "With a hole in every cell the work function is under 2 eV, so the species probably draws too many electrons. In one such test, putting the holes twice as far apart cut those by 30%, and the line by 0.11 eV.", "binding_energy_eV": {"r²SCAN": 287.33, "RPBE": 287.29, "PBEsol": 287.19}, "shifts": [{"from": "free Hf(NEtMe)4's C bonded to 2 H, N and C", "eV": {"r²SCAN": 0.0, "RPBE": -0.1, "PBEsol": -0.09}, "initial-state_part_in_r²SCAN_eV": 1.49, "final-state_part_in_r²SCAN_eV": -1.49}], "in_r²SCAN": {"bader_charge_without_and_with_the_hole_e": [0.29, -0.79], "species'_gain_of_bader_electrons_with_the_hole": 0.54, "range_of_the_like_atoms'_initial-state_shifts_from_this_one_eV": [-0.07, 0.11], "correction_for_the_hole's_images_already_included_eV": -0.05}}, {"line": "C 1s", "atom": "C6", "which_is": "C in C12H35HfN4, bonded to 3 H and C", "atoms_like_it_with_itself": 4, "bond_lengths_ang": {"H": [1.09, 1.09, 1.09], "C": [1.51]}, "height_over_the_clean_face's_outermost_heavy_atom_ang": 3.0, "doubt": "With a hole in every cell the work function is under 2 eV, so the species probably draws too many electrons. In one such test, putting the holes twice as far apart cut those by 30%, and the line by 0.11 eV.", "binding_energy_eV": {"r²SCAN": 286.46, "RPBE": 286.32, "PBEsol": 286.28}, "shifts": [{"from": "free Hf(NEtMe)4's C bonded to 3 H and C", "eV": {"r²SCAN": -0.16, "RPBE": -0.39, "PBEsol": -0.27}, "initial-state_part_in_r²SCAN_eV": 1.17, "final-state_part_in_r²SCAN_eV": -1.33}], "in_r²SCAN": {"bader_charge_without_and_with_the_hole_e": [-0.03, -1.17], "species'_gain_of_bader_electrons_with_the_hole": 0.6, "range_of_the_like_atoms'_initial-state_shifts_from_this_one_eV": [-0.09, 0.39], "correction_for_the_hole's_images_already_included_eV": -0.01}}, {"line": "O 1s", "atom": "O7", "which_is": "surface O bonded to 3 Ti, and to Hf of the species", "atoms_like_it_with_itself": 1, "bond_lengths_ang": {"Ti": [2.19, 2.21, 2.22], "species Hf": [2.05]}, "height_over_the_clean_face's_outermost_heavy_atom_ang": 0.2, "doubt": "With a hole in every cell the work function is under 2 eV, so the species probably draws too many electrons. In one such test, putting the holes twice as far apart cut those by 30%, and the line by 0.11 eV.", "binding_energy_eV": {"r²SCAN": 531.34, "RPBE": 531.18, "PBEsol": 531.38}, "in_r²SCAN": {"bader_charge_without_and_with_the_hole_e": [-1.35, -0.85], "correction_for_the_hole's_images_already_included_eV": -0.01}}, {"line": "O 1s", "atom": "O8", "which_is": "surface O bonded to 3 Ti", "atoms_like_it_with_itself": 3, "bond_lengths_ang": {"Ti": [2.01, 2.01, 2.03]}, "hydrogen_bonds": ["accepted from N, 1.51 Å from the H"], "height_over_the_clean_face's_outermost_heavy_atom_ang": -0.1, "doubt": "With a hole in every cell the work function is under 2 eV, so the species probably draws too many electrons. In one such test, putting the holes twice as far apart cut those by 30%, and the line by 0.11 eV.", "binding_energy_eV": {"r²SCAN": 530.45, "RPBE": 530.32, "PBEsol": 530.53}, "in_r²SCAN": {"bader_charge_without_and_with_the_hole_e": [-1.27, -0.82], "range_of_the_like_atoms'_initial-state_shifts_from_this_one_eV": [-0.05, 0.04], "correction_for_the_hole's_images_already_included_eV": 0.0}}], "agreement_of_the_functionals": {"shifts_whose_sign_they_agree_on": 7, "shifts_whose_sign_they_disagree_on": 0, "other_shifts_within_0.1_eV_of_zero_in_one_or_more": 1, "their_mean_span": "0.17 eV, or 16% of the shifts' mean size"}, "clean_face's_top_atoms'_binding_energies_in_r²SCAN_eV": ["O bonded to H and 3 Ti, 0.0 Å deep: 532.67", "N bonded to 6 Ti, 2.3 Å deep: 397.35", "O bonded to 3 Ti, 0.1 Å deep: 530.14"], "structure": {"about": "In Å, with z along the outward normal. The atoms with lines are numbered, and the rest of the species and the slab's nearest atoms follow.", "cell_ang": [[13.688, 0.0, 0.0], [-6.844, 11.855, 0.0], [0.0, 0.0, 27.0]], "atoms": ["Hf1 0.00 0.00 0.00", "N2 -2.16 0.42 0.03", "C3 0.69 3.05 0.22", "N4 0.19 -0.27 2.05", "C5 -3.02 -0.75 0.40", "C6 3.55 0.63 0.78", "O7 0.12 -0.19 -2.04", "O8 2.06 2.07 -2.37", "H -2.36 0.44 -1.05", "H 1.75 1.79 -0.93", "H 0.56 -2.43 -1.02", "C -3.24 -0.93 1.89", "C -2.79 1.70 0.44", "H -2.30 -1.02 2.42", "H -3.81 -0.10 2.32", "H -3.82 -1.84 2.05", "H -3.97 -0.63 -0.13", "H -2.56 -1.64 -0.04", "H -2.27 2.52 -0.04", "H -3.82 1.71 0.08", "H -2.78 1.82 1.52", "C -0.15 -1.48 4.25", "C 0.78 -1.10 3.10", "C -0.30 0.97 2.62", "H -1.01 -2.04 3.89", "H -0.52 -0.61 4.80", "H 0.39 -2.11 4.95", "H 1.66 -0.58 3.52", "H 1.15 -2.02 2.65", "H -1.18 0.83 3.26", "H -0.63 1.67 1.84", "H 0.47 1.50 3.20", "C 0.22 -4.57 0.72", "C -0.32 -3.15 0.65", "N 0.60 -2.17 0.00", "C 2.05 -2.41 0.23", "H 1.05 -4.66 1.42", "H 0.53 -4.92 -0.27", "H -0.59 -5.23 1.07", "H -1.22 -3.15 0.03", "H -0.59 -2.78 1.64", "H 2.61 -1.72 -0.39", "H 2.32 -3.41 -0.11", "H 2.32 -2.29 1.27", "C 2.64 1.83 0.92", "N 1.40 1.75 0.09", "H 4.50 0.85 1.27", "H 3.75 0.41 -0.27", "H 3.12 -0.25 1.26", "H 3.17 2.73 0.59", "H 2.34 1.98 1.96", "H 1.28 3.83 -0.26", "H 0.54 3.29 1.27", "H -0.26 3.02 -0.32", "O -2.83 0.38 -2.39", "O 1.06 -3.01 -2.40", "Ti 3.37 0.93 -3.38", "Ti 2.38 3.79 -3.36", "Ti 0.41 1.52 -3.41", "O -0.89 2.60 -2.34", "Ti 1.41 -1.30 -3.41", "Ti -1.53 -0.77 -3.41", "O 3.02 -0.74 -2.36", "O 1.07 4.88 -2.36", "O -1.84 -2.44 -2.34", "O -0.89 -5.26 -2.37", "O 4.98 1.50 -2.37", "O -4.78 -1.87 -2.36", "O 2.05 -5.82 -2.36", "N 3.67 2.63 -4.59", "N 1.72 0.38 -4.58", "N 0.75 3.20 -4.59", "O 4.00 -3.57 -2.37", "O -3.81 3.20 -2.37", "Ti -0.59 -3.58 -3.39", "Ti -2.51 2.11 -3.39", "O 4.00 4.33 -2.36", "H 5.98 -1.33 -1.30"]}, "run_times": ["a ground state or a core hole in VASP, with no result as it passed its time limit: 25,204 s on 32 vCPUs (AMD EPYC).", "the ground state of a slab in VASP, in PBEsol and then RPBE and then r²SCAN (245 atoms): 6,254 s on 60 vCPUs (Intel Xeon).", "a core hole of a slab in VASP, in PBEsol and then RPBE and then r²SCAN, 8 runs (245 atoms): 8,778 to 24,932 s each on 32 vCPUs (AMD EPYC, Intel Xeon)."]}